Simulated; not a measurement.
{"formula": "MgZn3O4", "space_group": "Cm", "property": "lattice thermal conductivity", "of": {"temperature_K": 600}, "method": {"name": "the phonons' Boltzmann equation with three-phonon, four-phonon and isotope scattering, and wave-like tunnelling between branches, on forces from r²SCAN", "program": "The DFT code, phono3py 4.13 and FourPhonon 1.3, with our own scripts for the force constants", "known_error": "In our test of r²SCAN near 300 K on 44 crystals that are bonded in three dimensions, it lay typically 13% above single crystals' measured values and 50% above polycrystals', and one in ten was off by a factor of 2."}, "notes": ["Mg and Zn are ordered here on sites with like surroundings, over which a real sample may mix them at random. The conductivity is the ordered model's. Scattering by disorder is left out, so the disordered alloy's may be several times lower, above all where it mixes unlike masses.", "The conductivity is a mean over directions, for the perfect lattice as it is at 0 K, whether or not that survives to this temperature.", "The force constants were fitted to the forces in 178 randomly displaced supercells, with Born charges found by perturbation theory with r²SCAN.", "The strongest bonds set the cubic forces' share, which says little of a loosely held atom.", "The carriers' medians are weighted by the heat that each mode carries, and that of the free path needn't be the product of the other two. These medians follow whichever modes still carry the heat, so more scattering can raise them.", "Branches are counted from the lowest at each wavevector.", "The phonons' mesh has 1,350 wavevectors, and a listed mode's share of the heat is that of all its equivalent wavevectors together. The modes nearest Γ also stand for the longer waves that the mesh misses, so their shares, and those of the lowest frequencies, depend on the mesh. The four-phonon rates are sampled at random, so the lifetime and share of a mode that is scattered mostly that way can be far off.", "Tunnelling between branches is in the conductivity, and is left out of the shares of the heat and of the medians.", "The grains' walls are taken to scatter every phonon. The values by axis within one grain have the bulk crystal's tunnelling.", "An element's sites are numbered in the order in which the structure lists them.", "Wavevectors q are in the reciprocal axes of the conventional cell.", "The remaining notes are on the crystal's structure and ground state.", "The gap of an oxide of Zn, Cd, In or tetravalent Sn in r²SCAN is often half the real one."], "values": {"conductivity_W_per_m_K": 12, "conductivity_by_axis_W_per_m_K": {"a": 12, "b": 14, "c": 11}, "isotopically_pure_conductivity_W_per_m_K": 13, "conductivity_in_100_nm_grains_W_per_m_K": 7.9, "conductivity_by_axis_within_one_100_nm_grain_W_per_m_K": {"a": 7.3, "b": 9.4, "c": 6.9}, "frequency_below_which_heat_is_carried_in_100_nm_grains_cm-1": {"50%": 93, "90%": 210}, "percent_of_heat_by_the_lowest_three_branches_in_100_nm_grains": 64, "lattice_thermal_diffusivity_mm2_per_s": 3.7, "isochoric_heat_capacity_MJ_per_m3_K": 3.28, "heat_carriers": {"median_free_path_nm": 45, "median_speed_km_per_s": 2.8, "median_lifetime_ps": 15, "percent_of_heat_capacity_that_carries_half_the_heat": 1.3}, "frequency_below_which_heat_is_carried_cm-1": {"50%": 74, "90%": 166}, "percent_of_heat_by_frequency_cm-1": {"0 to 50": 30, "50 to 75": 21, "75 to 100": 19, "100 to 125": 10, "125 to 150": 7, "150 to 175": 4, "175 to 200": 2, "200 to 225": 2, "over 225": 5}, "percent_of_heat_by_branch": {"1": 25, "2": 27, "3": 23, "4": 4, "5": 3, "6": 4, "7 to 24": 14}, "modes_that_carry_the_most_heat": [{"branch": 3, "at": "q = (0, 1/15, 0)", "equivalent_wavevectors": 2, "frequency_cm-1": 44, "speed_km_per_s": 6.2, "lifetime_ps": 56, "percent_of_heat": 2.3}, {"branch": 3, "at": "q = (1/45, 0, −1/9)", "equivalent_wavevectors": 2, "frequency_cm-1": 46, "speed_km_per_s": 6.3, "lifetime_ps": 56, "percent_of_heat": 2.3}, {"branch": 3, "at": "q = (2/9, 0, −1/9)", "equivalent_wavevectors": 2, "frequency_cm-1": 48, "speed_km_per_s": 6.2, "lifetime_ps": 50, "percent_of_heat": 2.0}, {"branch": 3, "at": "q = (1/5, 1/15, 0)", "equivalent_wavevectors": 4, "frequency_cm-1": 58, "speed_km_per_s": 6.0, "lifetime_ps": 27, "percent_of_heat": 1.7}, {"branch": 3, "at": "q = (1/5, 0, 0)", "equivalent_wavevectors": 2, "frequency_cm-1": 45, "speed_km_per_s": 6.8, "lifetime_ps": 38, "percent_of_heat": 1.6}, {"branch": 3, "at": "q = (1/45, 1/15, −1/9)", "equivalent_wavevectors": 4, "frequency_cm-1": 63, "speed_km_per_s": 6.0, "lifetime_ps": 25, "percent_of_heat": 1.6}, {"branch": 3, "at": "q = (2/9, 1/15, −1/9)", "equivalent_wavevectors": 4, "frequency_cm-1": 64, "speed_km_per_s": 6.1, "lifetime_ps": 24, "percent_of_heat": 1.5}, {"branch": 2, "at": "q = (1/5, 1/15, 0)", "equivalent_wavevectors": 4, "frequency_cm-1": 31, "speed_km_per_s": 3.8, "lifetime_ps": 48, "percent_of_heat": 1.2}], "heat_capacity_weighted_anharmonic_linewidth_percent_of_frequency": 2.3, "cubic_forces_at_classical_thermal_displacements_percent_of_harmonic": 30, "four_phonon_percent_of_heat_carrying_phonons_scattering": 16, "tunnelling_percent_of_conductivity": 3}, "structure": {"cell": {"a": 11.784, "b": 3.25, "c": 5.609, "beta": 118.43}, "sites": [["Mg", "2a", 0, 0, 0], ["Zn", "2a", 0.2474, 0, 0.9094], ["Zn", "2a", 0.4985, 0, 0.495], ["Zn", "2a", 0.7481, 0, 0.4147], ["O", "2a", 0.0565, 0, 0.7219], ["O", "2a", 0.3064, 0, 0.3042], ["O", "2a", 0.5571, 0, 0.2204], ["O", "2a", 0.8096, 0, 0.8084]], "relaxed_in": "r²SCAN", "starting_structure": "a calculated one from the Materials Project"}, "ground_state": {"method": "r²SCAN", "program": "dft", "energy_above_hull_meV_per_atom": 25, "magnetic_order": "none"}, "notes_on_the_results": {"notes": ["The conductivity would be 20% higher without four-phonon scattering, and 1% lower in the relaxation-time approximation.", "Our own correction for the longest sound waves, which phono3py's mesh samples poorly, gives 11% of the conductivity.", "Tunnelling isn't calculated again for the mean values without four-phonon scattering, with one isotope of each element and in grains, but is held at 0.34 W/(m K).", "By the fitted force constants, the lowest optical mode at Γ is 102 cm⁻¹, moving the atoms mostly along b, with 83% of its kinetic energy on Zn (49% on Zn2 and 18% on Zn3) and 14% on O; and the lowest mode of the waves that double the cell, at the zone-boundary point q = (1, 0, 0), is 73 cm⁻¹, moving the atoms mostly along c, with 83% of its kinetic energy on Zn (42% on Zn1 and 41% on Zn3) and 16% on O.", "A separate calculation of its harmonic spectrum, by frozen waves, found no imaginary mode at its own wavevectors."]}, "run_times": {"this_property": ["Drawing of randomly displaced supercells: 1 s on 4 vCPUs (Intel Xeon).", "r²SCAN single point, 136 runs: from 5 s (24 atoms, 18 k-points) to 82 s (40 atoms, 15 k-points) on 4 vCPUs, summing to 53 min.", "r²SCAN single point, 46 runs: from 6 s to 34 s (both of those: 40 atoms, 18 k-points) on 16 vCPUs, summing to 7.9 min.", "r²SCAN DFPT permittivity and Born charges with their ground state (8 atoms, 160 k-points, further k-points of its own for the field's response): 32 s on 16 vCPUs (AMD EPYC).", "phono3py and FourPhonon, phonon Boltzmann transport with three-phonon scattering and randomly sampled four-phonon processes, after a fit of force constants to given forces (8 atoms, 1,350 three-phonon q-points): 6.7 min on 16 vCPUs (AMD EPYC).", "Together these used 7.6 vCPU-hours."]}}